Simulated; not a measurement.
{"title": "MeOH replacing F on (*Ge)₃GeF, on Ge(111), with one F on each top Ge atom", "sort": "exchange of an end group", "process": "chemical etching, by neutral molecules or atoms in a vacuum, with no ions, light or solvent", "equation": "(*Ge)₃GeF + MeOH(g) → (*Ge)₃Ge(OCH₃) + HF(g)", "notation": "A star marks an atom that is bound to the rest of the solid, a dot a dangling bond, and (g) one molecule or atom in the gas.", "surface": "Ge(111), with one F on each top Ge atom. It was made from the H-ended face, with F in place of each H.", "molecules": ["MeOH, methanol"], "series": [{"series": "A molecule breaks one of a surface atom's bonds (the proton's relay: none; the surface: Ge(111), with one F on each top Ge atom; the site: 1; the bond: to F; the atom's end groups: F; the atom's bonds to the solid: 3)", "what_changes": "the etchant", "here": "MeOH"}, {"series": "A molecule breaks one of a surface atom's bonds (the etchant: MeOH; the proton's relay: none; the atom's end groups: F; the atom's bonds to the solid: 3; the kind of bond: an end group's)", "what_changes": "the surface and its site", "here": "Ge(111), with one F on each top Ge atom; site 1; (*Ge)₃GeF; bond to F"}, {"series": "A molecule breaks one of a surface atom's bonds (the etchant: MeOH; the proton's relay: none; the surface: Ge(111), with one X on each top Ge atom; the site: 1; the bond: to X; the atom's end groups: X; the atom's bonds to the solid: 3)", "what_changes": "the halogen X", "here": "F"}], "method": {"slab": "The slab was cut from the bulk crystal, with 3 bilayers and an H-capped back. The lowest bilayer and its H are held. For this record DFT relaxed all but the 27 held atoms of the slab's 72 (Ge₅₄H₉F₉), in a periodic cell of 12.00 by 12.00 Å at 120° (1.25 nm²) that is 27.5 Å high.", "dft": "Plane-wave PAW DFT, with a cutoff of 570 eV (around which the plane waves fade out), a 2×2 mesh of k-points shifted from Γ by 0.5 and 0.5 of a step, Gaussian smearing of 0.01 eV and a dipole correction. Each gas is one molecule in a box, at the same cutoff. Structures were converged on r²SCAN+rVV10's own forces, to 0.03 eV/Å unless a doubt says otherwise, by our optimiser, in which a learned potential only chooses the next point. Each energy is then a single point with a search for lower electronic states, magnetic ones included. The values in HSE06-D3(BJ), rev-vdW-DF2, RPBE and ωB97M-V are such single points on r²SCAN+rVV10's structures, and not those methods' own minima or saddles. RPBE has no dispersion term, so can put a state that dispersion binds, as it does a large adsorbed molecule, far too high.", "search": "Paths were searched with the potential PET-MAD (PET-MAD-S 1.6, learned from r²SCAN without spin), with D3(BJ) added. From 1 choice of reacting atoms it relaxed 112 poses with the bonds half made, tried to climb from 16 of them to saddles, and drove the bonds from 10 other starts, and found 25 paths, repeats included. 3 of the lowest paths were then tried in DFT. The record gives one that runs downhill from the gas if there is one, and otherwise the lowest, preferring those without side reactions. Each saddle has a negative curvature in DFT, and was followed down on both sides. A lower path, or another reaction altogether, may exist. Any barrier between the gas and the path's start wasn't searched for in DFT. Beside those counts, a second search from 40 new starts, with another learned potential, offered DFT one further path. The lowest product was also sought by a second search, from new starts.", "clusters": "A value “on a cluster” is the slab's in ωB97M-V, plus the named method's less ωB97M-V's on CH13FGe4O, which is cut from each structure around the reacting atoms, with H on its 9 cut bonds. A gas is its own cluster. Those runs are the DFT code's, all-electron and scalar-relativistic, with the functionals in x2c-TZVPPall with added diffuse functions, and with no counterpoise correction. CCSD(T) is on restricted Hartree–Fock orbitals, with a frozen core and frozen natural orbitals, in x2c-TZVPPall, and MP2 adds the step to x2c-QZVPPall with diffuse functions, without extrapolating. Whatever the cluster leaves out, such as most of a molecule's binding by dispersion, stays the hybrid's. As a test of the cut, the change from r²SCAN+rVV10 to ωB97M-V in the barrier differs by 0.03 eV between cluster and slab, or 5% of that value.", "zero_point_terms": "They are harmonic, from the vibrations of 11 atoms at and around the reacting bonds, with all the others held.", "warnings": "The optimiser's points go through the program's interface for dynamics, which can warn of a trajectory's energy whenever the search jumps to an unrelated structure. A real change of electronic state at a given structure shows against its single point, and is then listed as a doubt."}, "known_errors": ["Where 17 saddles from the same search were set against experiments, mostly for small molecules on silicon and metals, r²SCAN+rVV10's energy from the gas was off by 0.38 eV on average (70% of their mean size), and too low in 16. Against seven measured activation energies of eliminations from silanes, halodisilanes and germanes in the gas, r²SCAN+rVV10 with zero-point terms was off by 0.18 eV on average (8%), and missed our mark on the changes between like reactions (0.28 eV off, or about 100% of their mean size). On those molecules ωB97M-V (7%) and CCSD(T) (5%) met our marks. The highest step of one atom's removal didn't predict the measured activation energies of eight whole etches of Si and SiO₂, and missed our mark. Three of those, all by halogens or their atoms, had a stage for which no path to a stable product was found, and the other five were off by 0.8 eV on average (about 80%).", "In a random 44 steps with a whole barrier, a harder search from another seed moved that by a mean 0.04 eV (3%), and lowered no highest saddle by over 0.05 eV, but in two it found only a barrier 0.3 or 0.5 eV (5 or 48%) higher. Of eight with a partial or stray path, it lowered one by 1.05 eV (75% of those barriers' mean). Of 11 with no barrier, it gave a saddle in one. ", "Energies are electronic ones, extrapolated to no smearing, with no zero-point, thermal or entropy terms and no spin–orbit coupling. They hold for this slab and coverage, and the slab's size wasn't varied for this case."], "reacting_bonds": {"mechanism_searched": "The reacting Ge atom gains OCH₃, and the F atom from which it parts gains H.", "site_and_mechanism": "directly", "bonds_to_form": ["Ge46–O74", "F64–H78"], "bonds_to_break": ["O74–H78", "Ge46–F64"]}, "outcome": "One saddle was found on the path. The step's largest rise is from the path's start to the products apart.", "values": [{"quantity": "barrier", "definition": "The energy of the saddle less that of the path's start.", "eV": {"r²SCAN+rVV10": 0.46, "CCSD(T) on a cluster": 0.56, "HSE06-D3(BJ)": 0.48, "rev-vdW-DF2": 0.36, "RPBE": 0.47, "ωB97M-V": 0.49}, "agreement": "The slab's 4 methods with dispersion span 0.13 eV, or 28% of r²SCAN+rVV10's value.", "zero_point_term_to_add_eV": {"r²SCAN+rVV10": -0.03}}, {"quantity": "saddle's energy from the gas", "definition": "The energy of the saddle less that of the reactants apart. It's negative where the saddle lies below the gas's level.", "eV": {"r²SCAN+rVV10": -0.23, "CCSD(T) on a cluster": -0.11, "HSE06-D3(BJ)": -0.07, "rev-vdW-DF2": -0.22, "RPBE": 0.57, "ωB97M-V": -0.21}, "agreement": "The slab's 4 methods with dispersion agree on the sign, and span 0.16 eV, or 70% of r²SCAN+rVV10's value. RPBE, without dispersion, has the opposite sign to r²SCAN+rVV10.", "zero_point_term_to_add_eV": {"r²SCAN+rVV10": 0.05}}, {"quantity": "reverse barrier", "definition": "The energy of the saddle less that of the path's end.", "eV": {"r²SCAN+rVV10": 0.33, "CCSD(T) on a cluster": 0.47, "HSE06-D3(BJ)": 0.38, "rev-vdW-DF2": 0.25, "RPBE": 0.3, "ωB97M-V": 0.33}, "agreement": "The slab's 4 methods with dispersion span 0.13 eV, or 39% of r²SCAN+rVV10's value.", "zero_point_term_to_add_eV": {"r²SCAN+rVV10": 0.02}}, {"quantity": "largest rise", "definition": "Each method's own largest rise from one state to a later one, between the reactants and the products, among the states that it calculated. In r²SCAN+rVV10 it's from the path's start to the products apart.", "eV": {"r²SCAN+rVV10": 0.65, "CCSD(T) on a cluster": 0.56, "HSE06-D3(BJ)": 0.48, "rev-vdW-DF2": 0.52, "RPBE": 0.57, "ωB97M-V": 0.63}, "agreement": "The slab's 4 methods with dispersion span 0.17 eV, or 26% of r²SCAN+rVV10's value.", "zero_point_term_to_add_eV": {"r²SCAN+rVV10": -0.14}}, {"quantity": "adsorption energy", "definition": "The energy of the path's start less that of the reactants apart. It's negative where the gas binds, before it reacts. Only places near the reacting sites were searched.", "eV": {"r²SCAN+rVV10": -0.69, "CCSD(T) on a cluster": -0.67, "HSE06-D3(BJ)": -0.55, "rev-vdW-DF2": -0.59, "RPBE": 0.1, "ωB97M-V": -0.7}, "agreement": "The slab's 4 methods with dispersion agree on the sign, and span 0.15 eV, or 22% of r²SCAN+rVV10's value. RPBE, without dispersion, has the opposite sign to r²SCAN+rVV10.", "zero_point_term_to_add_eV": {"r²SCAN+rVV10": 0.08}}, {"quantity": "reaction energy", "definition": "The energy of the products apart less that of the reactants apart. It's negative where the step releases energy. The surface after was relaxed from this path's end, and may not be in its lowest form.", "eV": {"r²SCAN+rVV10": -0.04, "CCSD(T) on a cluster": -0.16, "HSE06-D3(BJ)": -0.09, "rev-vdW-DF2": -0.07, "RPBE": 0.21, "ωB97M-V": -0.07}, "agreement": "The slab's 4 methods with dispersion agree on the sign, and span 0.05 eV. RPBE, without dispersion, has the opposite sign to r²SCAN+rVV10.", "zero_point_term_to_add_eV": {"r²SCAN+rVV10": -0.06}}, {"quantity": "reaction energy before anything leaves", "definition": "The energy of the path's end less that of the reactants apart.", "eV": {"r²SCAN+rVV10": -0.56, "CCSD(T) on a cluster": -0.58, "HSE06-D3(BJ)": -0.45, "rev-vdW-DF2": -0.47, "RPBE": 0.27, "ωB97M-V": -0.54}, "agreement": "The slab's 4 methods with dispersion agree on the sign, and span 0.11 eV, or 20% of r²SCAN+rVV10's value. RPBE, without dispersion, has the opposite sign to r²SCAN+rVV10.", "zero_point_term_to_add_eV": {"r²SCAN+rVV10": 0.03}}, {"quantity": "desorption energy of what leaves", "definition": "The energy of the products apart less that of the path's end. It includes the surface's relaxation afterwards, and no barrier to it was searched for.", "eV": {"r²SCAN+rVV10": 0.52, "CCSD(T) on a cluster": 0.41, "HSE06-D3(BJ)": 0.36, "rev-vdW-DF2": 0.41, "RPBE": -0.06, "ωB97M-V": 0.47}, "agreement": "The slab's 4 methods with dispersion agree on the sign, and span 0.16 eV, or 31% of r²SCAN+rVV10's value. RPBE, without dispersion, has the opposite sign to r²SCAN+rVV10.", "zero_point_term_to_add_eV": {"r²SCAN+rVV10": -0.09}}], "rate_constants": {"about": "log₁₀ of rates in s⁻¹ over one saddle at one site, by harmonic transition-state theory. Each takes its method's energies, and r²SCAN+rVV10's quantum vibrations of the atoms that the zero-point terms cover, with those under 50 cm⁻¹ raised to that. The spread is that of the methods with dispersion. It isn't the whole error, since tunnelling, other paths, anharmonic motion and the other atoms' entropy are left out. None is given where a barrier is too low for the theory, or from a molecule that the method binds by under 3kT. They haven't been checked against measurements, and aren't rates of growth or etching.", "tables": [{"of": "From the gas over the saddle. It's for a free site and an ideal gas at 1 Torr, and holds while adsorbed molecules mostly desorb again. None is given where they would mostly fill the site. The products lie above this saddle, so the whole step can be far slower.", "rates": [{"celsius": 25, "log10_per_second": {"r²SCAN+rVV10": 3.7, "CCSD(T) on a cluster": 1.7, "HSE06-D3(BJ)": 1.1, "rev-vdW-DF2": 3.6, "RPBE": -9.8, "ωB97M-V": 3.4}, "spread_in_decades": 2.6}, {"celsius": 250, "log10_per_second": {"r²SCAN+rVV10": 2.4, "CCSD(T) on a cluster": 1.3, "HSE06-D3(BJ)": 0.9, "rev-vdW-DF2": 2.4, "RPBE": -5.3, "ωB97M-V": 2.2}, "spread_in_decades": 1.5}, {"celsius": 600, "log10_per_second": {"r²SCAN+rVV10": 1.9, "CCSD(T) on a cluster": 1.2, "HSE06-D3(BJ)": 1.0, "rev-vdW-DF2": 1.9, "RPBE": -2.7, "ωB97M-V": 1.8}, "spread_in_decades": 0.9}]}, {"of": "From the path's start over the saddle. The molecule can desorb instead, so this doesn't rank gases by how readily they react. The products lie above this saddle, so the whole step can be far slower.", "rates": [{"celsius": 25, "log10_per_second": {"r²SCAN+rVV10": 5.2, "CCSD(T) on a cluster": 3.4, "HSE06-D3(BJ)": 4.9, "rev-vdW-DF2": 6.8, "RPBE": null, "ωB97M-V": 4.6}, "spread_in_decades": 3.4}, {"celsius": 250, "log10_per_second": {"r²SCAN+rVV10": 8.3, "CCSD(T) on a cluster": 7.3, "HSE06-D3(BJ)": 8.1, "rev-vdW-DF2": 9.2, "RPBE": null, "ωB97M-V": 8.0}, "spread_in_decades": 1.9}, {"celsius": 600, "log10_per_second": {"r²SCAN+rVV10": 10.0, "CCSD(T) on a cluster": 9.4, "HSE06-D3(BJ)": 9.9, "rev-vdW-DF2": 10.5, "RPBE": null, "ωB97M-V": 9.8}, "spread_in_decades": 1.1}]}, {"of": "Backwards from the path's end over the saddle. The molecule can desorb instead, so this doesn't rank gases by how readily they react.", "rates": [{"celsius": 25, "log10_per_second": {"r²SCAN+rVV10": 6.6, "CCSD(T) on a cluster": 4.2, "HSE06-D3(BJ)": 5.7, "rev-vdW-DF2": 8.0, "RPBE": null, "ωB97M-V": 6.6}, "spread_in_decades": 3.8}, {"celsius": 250, "log10_per_second": {"r²SCAN+rVV10": 9.2, "CCSD(T) on a cluster": 7.8, "HSE06-D3(BJ)": 8.7, "rev-vdW-DF2": 10.0, "RPBE": null, "ωB97M-V": 9.2}, "spread_in_decades": 2.2}, {"celsius": 600, "log10_per_second": {"r²SCAN+rVV10": 10.6, "CCSD(T) on a cluster": 9.8, "HSE06-D3(BJ)": 10.3, "rev-vdW-DF2": 11.1, "RPBE": null, "ωB97M-V": 10.6}, "spread_in_decades": 1.3}]}]}, "notes": ["A separate search over sites and conformers found no product of this equation alone that lies more than 0.05 eV below this path's."], "states": {"about": "All of these are r²SCAN+rVV10's, unless a key names another method. An atom's number is its place in the cell, and a bonded neighbour is any atom within about 1.3 times the sum of the covalent radii, which at a saddle can be a mere contact. Energies count from the surface before the step, with any arriving gas far away. An imaginary wavenumber is from DFT's curvature along a direction that the optimiser's model gave, so its size is a lower limit. Stiff vibrations are the harmonic ones above 1300 cm⁻¹, of the atoms around the reacting bonds alone. Bader's charges are left out where their basins were doubtful, and on a slab with covalent bonds between like atoms, where their signs can mislead. Löwdin's are on another scale, and are too positive by the electrons that their orbitals miss, as their mean shows. A slab's gap and edges are those of the whole thin slab at its k-points, surface states and underside included, so they aren't the material's own. Those points omit Γ, so they can overstate even the slab's gap, and serve only to compare states. Where a molecule has no bound empty level, its LUMO is a state of its box. The dipole is the whole cell's, and is positive where its positive end is on top.", "in_order": [{"state": "the surface before the step", "is": "a minimum", "lengths_Å": {"Ge46–F64": 1.73}, "bonded_neighbours_Å": {"Ge46": "F64 1.73, Ge40 2.43, Ge39 2.43, Ge37 2.43", "F64": "Ge46 1.73"}, "loewdin_charges_e": {"Ge46": 0.65, "F64": -0.45, "mean of all atoms": 0.03}, "gap_eV": {"r²SCAN+rVV10": 1.37, "HSE06-D3(BJ)": 1.73}, "band_edges_from_the_vacuum_eV": {"r²SCAN+rVV10": {"highest_filled": -7.38, "lowest_empty": -6.01}, "HSE06-D3(BJ)": {"highest_filled": -7.7, "lowest_empty": -5.97}}, "dipole_e_Å": -1.93}, {"state": "the arriving gas", "is": "a molecule of CH₄O", "lengths_Å": {"O74–H78": 0.96}, "stiff_vibrations_per_cm": [1376, 1476, 1495, 1508, 2987, 3036, 3113, 3831], "bonded_neighbours_Å": {"O74": "H78 0.96, C73 1.42", "H78": "O74 0.96"}, "loewdin_charges_e": {"O74": -0.55, "H78": 0.42, "mean of all atoms": 0.05}, "homo_lumo_gap_eV": {"r²SCAN+rVV10": 6.43, "HSE06-D3(BJ)": 7.07}}, {"state": "the path's start", "is": "a minimum", "energy_eV": -0.69, "lengths_Å": {"Ge46–O74": 2.78, "F64–H78": 3.17, "O74–H78": 0.97, "Ge46–F64": 1.74}, "stiff_vibrations_per_cm": [1406, 1476, 1488, 1503, 3039, 3131, 3134, 3655], "bonded_neighbours_Å": {"Ge46": "F64 1.74, Ge39 2.43, Ge40 2.43, Ge37 2.44", "F64": "Ge46 1.74", "O74": "H78 0.97, C73 1.44", "H78": "O74 0.97"}, "loewdin_charges_e": {"Ge46": 0.66, "F64": -0.45, "O74": -0.53, "H78": 0.41, "mean of all atoms": 0.03}, "gap_eV": {"r²SCAN+rVV10": 1.37, "HSE06-D3(BJ)": 1.73}, "dipole_e_Å": -1.47}, {"state": "the saddle", "is": "a saddle", "energy_eV": -0.23, "lengths_Å": {"Ge46–O74": 1.96, "F64–H78": 1.56, "O74–H78": 1.0, "Ge46–F64": 2.25}, "angles_deg": {"H78–O74–Ge46": 94, "F64–Ge46–O74": 67, "O74–H78–F64": 129, "Ge46–F64–H78": 70}, "imaginary_wavenumber_per_cm": 104, "stiff_vibrations_per_cm": [1309, 1471, 1482, 1495, 3050, 3075, 3155, 3182], "bonded_neighbours_Å": {"Ge46": "O74 1.96, F64 2.25, Ge39 2.41, Ge40 2.42, Ge37 2.48", "F64": "Ge46 2.25", "O74": "H78 1.00, C73 1.46, Ge46 1.96", "H78": "O74 1.00"}, "loewdin_charges_e": {"Ge46": 0.55, "F64": -0.57, "O74": -0.42, "H78": 0.44, "mean of all atoms": 0.03}, "gap_eV": {"r²SCAN+rVV10": 1.37, "HSE06-D3(BJ)": 1.73}, "dipole_e_Å": -1.26}, {"state": "the path's end", "is": "a minimum", "energy_eV": -0.56, "lengths_Å": {"Ge46–O74": 1.81, "F64–H78": 0.99, "O74–H78": 1.47, "Ge46–F64": 3.04}, "stiff_vibrations_per_cm": [1475, 1481, 1495, 2751, 3023, 3109, 3135], "bonded_neighbours_Å": {"Ge46": "O74 1.81, Ge37 2.42, Ge39 2.42, Ge40 2.44", "F64": "H78 0.99", "O74": "C73 1.44, Ge46 1.81", "H78": "F64 0.99"}, "loewdin_charges_e": {"Ge46": 0.5, "F64": -0.47, "O74": -0.5, "H78": 0.45, "mean of all atoms": 0.03}, "gap_eV": {"r²SCAN+rVV10": 1.37, "HSE06-D3(BJ)": 1.73}, "dipole_e_Å": -1.5}, {"state": "the surface after the step", "is": "a minimum", "lengths_Å": {"Ge46–O74": 1.76}, "stiff_vibrations_per_cm": [1476, 1483, 1494, 3001, 3076, 3123], "bonded_neighbours_Å": {"Ge46": "O74 1.76, Ge39 2.41, Ge37 2.44, Ge40 2.44", "O74": "C73 1.44, Ge46 1.76"}, "loewdin_charges_e": {"Ge46": 0.55, "O74": -0.51, "mean of all atoms": 0.03}, "gap_eV": {"r²SCAN+rVV10": 1.37, "HSE06-D3(BJ)": 1.73}, "band_edges_from_the_vacuum_eV": {"r²SCAN+rVV10": {"highest_filled": -6.88, "lowest_empty": -5.51}, "HSE06-D3(BJ)": {"highest_filled": -7.2, "lowest_empty": -5.47}}, "dipole_e_Å": -1.59}, {"state": "the leaving gas", "is": "a molecule of HF", "lengths_Å": {"F64–H78": 0.92}, "stiff_vibrations_per_cm": [4093], "bonded_neighbours_Å": {"F64": "H78 0.92", "H78": "F64 0.92"}, "loewdin_charges_e": {"F64": -0.46, "H78": 0.53, "mean of all atoms": 0.04}, "homo_lumo_gap_eV": {"r²SCAN+rVV10": 9.74, "HSE06-D3(BJ)": 10.74}}]}, "structures": {"about": "Positions in Å of the reacting groups and the atoms that hold them, with the vacuum along +z. The minima and saddles are r²SCAN+rVV10's. The slab is periodic in its plane, so two bonded atoms may be printed a cell apart.", "the path's start": "Ge37 2.01 8.06 14.16; Ge39 4.00 4.61 14.08; Ge40 5.98 8.05 14.00; Ge46 4.03 6.90 14.88; F64 4.55 7.04 16.54; C73 2.02 6.88 17.82; O74 2.03 6.06 16.62; H75 1.13 6.67 18.40; H76 2.93 6.70 18.40; H77 2.00 7.92 17.50; H78 2.05 5.14 16.91", "the saddle": "Ge37 2.07 8.06 14.09; Ge39 3.98 4.57 14.02; Ge40 6.02 8.11 14.04; Ge46 4.11 6.84 14.81; F64 5.79 5.89 15.96; C73 3.39 7.90 17.58; O74 3.77 6.77 16.74; H75 3.41 7.54 18.60; H76 4.08 8.73 17.43; H77 2.37 8.17 17.30; H78 4.68 6.38 16.94", "the path's end": "Ge37 1.98 8.11 14.04; Ge39 4.00 4.62 14.06; Ge40 5.98 8.07 14.09; Ge46 3.95 6.92 14.79; F64 6.13 5.68 16.51; C73 3.53 7.79 17.47; O74 3.95 6.72 16.60; H75 3.69 7.45 18.48; H76 4.11 8.70 17.29; H77 2.46 7.99 17.32; H78 5.27 6.09 16.76"}, "run_times": ["r²SCAN+rVV10 relaxation, with the learned potential PET-MAD choosing the steps, 9 runs (72 to 78 atoms): 61 to 467 s each on 16 vCPUs (AMD EPYC, Intel Xeon).", "r²SCAN+rVV10 single point, with a search for lower electronic states, 12 runs (72 to 78 atoms): 124 to 680 s each on 16 vCPUs (AMD EPYC, Intel Xeon).", "search for the step's paths with the learned potential PET-MAD and D3(BJ) (78 atoms): 1,714 s on 16 vCPUs (AMD EPYC).", "starts for a second search with the learned potential PET-MAD and D3(BJ) (78 atoms): 169 s on 8 vCPUs (Intel Xeon).", "searches for saddles and their ends with a learned potential, and not DFT (78 atoms): 49 s on one shared H100.", "single points on a second search's paths with the learned potential PET-MAD and D3(BJ) (78 atoms): 47 s on 4 vCPUs (Intel Xeon).", "r²SCAN+rVV10 relaxation of a molecule in the DFT code, with the learned potential PET-MAD choosing the steps, 2 runs (2 to 6 atoms): 10 to 18 s each on 8 vCPUs (AMD EPYC).", "r²SCAN+rVV10 single point of a molecule in the DFT code, with a search for lower electronic states, 2 runs (2 to 6 atoms): 15 to 22 s each on 8 vCPUs (AMD EPYC, AMD EPYC 9755).", "r²SCAN+rVV10 search for saddles and their ends in the DFT code, with the learned potential PET-MAD choosing the steps (78 atoms): 2,582 s on 16 vCPUs (Intel Xeon).", "search for the lowest product with the learned potential PET-MAD and D3(BJ) (78 atoms): 250 s on 16 vCPUs (AMD EPYC).", "first guesses at the step's saddles with the learned potential PET-MAD and D3(BJ) (78 atoms): 245 s on 16 vCPUs (AMD EPYC).", "relaxations with a learned potential, and not DFT (76 atoms): 16 s on one shared H100.", "checks of the proposed structures with the learned potential PET-MAD and D3(BJ) (78 atoms): 21 s on 8 vCPUs (AMD EPYC).", "rev-vdW-DF2 single point of a molecule in the DFT code, with a search for lower electronic states, 2 runs (2 to 6 atoms): 14 to 17 s each on 8 vCPUs (AMD EPYC).", "RPBE single point of a molecule in the DFT code, with a search for lower electronic states, 2 runs (2 to 6 atoms): 7 to 9 s each on 8 vCPUs (AMD EPYC).", "HSE06-D3(BJ) single point of a molecule in the DFT code, with a search for lower electronic states, 2 runs (2 to 6 atoms): 14 to 15 s each on 8 vCPUs (AMD EPYC).", "ωB97M-V single point of a molecule in the DFT code, with a search for lower electronic states, 2 runs (2 to 6 atoms): 35 to 48 s each on 8 vCPUs (AMD EPYC).", "rev-vdW-DF2 single point, with a search for lower electronic states (72 atoms): 89 s on 16 vCPUs (AMD EPYC).", "RPBE single point, with a search for lower electronic states (72 atoms): 75 s on 16 vCPUs (AMD EPYC).", "HSE06-D3(BJ) single point, with a search for lower electronic states (72 atoms): 1,541 s on 16 vCPUs (Intel Xeon).", "ωB97M-V single point, with a search for lower electronic states (72 atoms): 3,072 s on 16 vCPUs (AMD EPYC).", "rev-vdW-DF2 single points on 4 structures in the DFT code, with a search for lower electronic states (78 atoms): 916 s on 16 vCPUs (Intel Xeon).", "RPBE single points on 4 structures in the DFT code, with a search for lower electronic states (78 atoms): 424 s on 16 vCPUs (AMD EPYC).", "HSE06-D3(BJ) single points on 4 structures in the DFT code, with a search for lower electronic states (78 atoms): 3,681 s on 16 vCPUs (AMD EPYC).", "a run of the DFT code that needed more memory (76 atoms): 1,240 s on 16 vCPUs (AMD EPYC).", "ωB97M-V single points on 4 structures in the DFT code, with a search for lower electronic states (78 atoms): 7,984 s on 32 vCPUs (AMD EPYC).", "r²SCAN+rVV10 force constants by finite differences in the DFT code, 5 runs (72 to 78 atoms): 484 to 1,432 s each on 16 vCPUs (AMD EPYC, Intel Xeon).", "r²SCAN+rVV10 force constants by finite differences in the DFT code, 2 runs (2 to 6 atoms): 34 to 81 s each on 8 vCPUs (AMD EPYC).", "single points of a molecule or a capped cluster in HSE06-D3(BJ), ωB97M-V, r²SCAN+rVV10, in a triple-zeta basis, in the DFT code, 7 runs (2 to 20 atoms): 4 to 55 s each on 8 vCPUs (AMD EPYC, Intel Xeon).", "CCSD(T) of a molecule or a capped cluster in a triple-zeta basis, with MP2 in a quadruple-zeta one, in the DFT code, 2 runs (14 to 18 atoms): 39 to 110 s each on 16 vCPUs (AMD EPYC, Intel Xeon 6975P-C).", "CCSD(T) of a molecule or a capped cluster in a triple-zeta basis, with MP2 in a quadruple-zeta one, in the DFT code, 2 runs (2 to 6 atoms): 6 to 9 s each on 8 vCPUs (AMD EPYC, Intel Xeon).", "CCSD(T) of a molecule or a capped cluster in a triple-zeta basis, with MP2 in a quadruple-zeta one, in the DFT code, 3 runs (20 atoms): 72 to 177 s each on 32 vCPUs (AMD EPYC, Intel Xeon)."]}